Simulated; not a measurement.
{"formula": "K4BaF6", "space_group": "R-3c", "property": "band gap", "method": {"name": "HSE06, without phonons or spin–orbit coupling, but for the values that name the coupling", "program": "dft"}, "values": {"band_gap_eV": 7.46, "gap_type": "direct", "valence_top_at": "Γ", "conduction_bottom_at": "Γ", "least_direct_gap_eV": 7.46, "band_gap_with_spin_orbit_eV": 7.42}, "structure": {"cell": {"a": 10.868, "c": 13.411}, "sites": [["K", "6a", 0, 0, 0.25], ["K", "18e", 0.3461, 0, 0.25], ["Ba", "6b", 0, 0, 0], ["F", "36f", 0.0354, 0.1982, 0.3853]], "relaxed_in": "r²SCAN", "starting_structure": "a guess, made by putting other elements into a known structure and scaling its cell"}, "ground_state": {"method": "r²SCAN", "program": "dft", "energy_above_hull_meV_per_atom": 136, "band_gap_eV": 6.23, "magnetic_order": "none"}, "notes_on_the_results": {"notes": ["The gap with spin–orbit coupling is HSE06's, less the 0.04 eV that the coupling takes from the gap in r²SCAN on this structure."], "on_the_method": {"known_error": "In our tests on 19 halides to which it gave over 6 eV, HSE06 was 2 eV narrower than the measured gap on average."}}, "run_times": {"this_property": ["HSE06 single point with band energies (22 atoms, 3×3×3 k-mesh, bands at 3 k-points): 83 s on 16 vCPUs (Intel Xeon).", "r²SCAN+SOC single point with band energies (22 atoms, 3×3×3 k-mesh, with a search for the band edges over many further k-points): 28 s on 16 vCPUs (Intel Xeon).", "Together these used 30 vCPU-minutes.", "Of these, the runs added for a study of the band edges with spin–orbit coupling (methods run: r²SCAN+SOC) used 7.5 vCPU-minutes.", "A calculation may also rest on runs that weren't added for it."]}}